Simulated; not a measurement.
{"formula": "KVP4O12", "space_group": "C2/m", "property": "relaxed structure and formation energy", "method": {"name": "r²SCAN+U (U = 1 eV on V)", "program": "dft", "known_error": "On oxides and halides with a U in our tests, it missed measured formation enthalpies by 0.03 eV per atom and volumes by 1% on average. Its competing phases and elements may have used any of our builds. Put on one zero, their energies agreed within 0.13 meV per atom in nine of ten, but about one magnetic run in fifty ended in another state."}, "notes": ["A learned potential took the relaxation's first steps, and DFT finished it. No distortion of lower symmetry was looked for, except any that an order of spins or orbitals brings, so the crystal may be unstable against one.", "The hull is built from a list of measured and predicted phases of these elements, in the same method. Most of those were relaxed by a learned potential and then loosely by DFT, which in a few left the potential's cell as it was.", "The energies of the metals with a U, and of O₂, F₂ and Cl₂, each have a shift that is fitted to measured formation enthalpies.", "A label such as P1 counts that element's sites, in the structure's order.", "The formation energy is relative to bcc K, V's fitted energy, black P (measured enthalpies usually start from red P or else from white P, which lies higher) and O₂'s fitted energy.", "Our list of phases has no other structure of this formula, so none was compared.", "In our tests on oxides, the gap in r²SCAN with a U missed measured ones by 0.5 eV on average, and was about as often too wide as too narrow.", "r²SCAN+U can choose the wrong magnetic order, or give one to a crystal that really has none."], "caution": "Some of these results are doubtful; see the notes after them.", "structure": {"cell": {"a": 16.894, "b": 12.298, "c": 5.237, "beta": 101.44}, "sites": [["K", "4i", 0.0924, 0, 0.7347], ["V", "4e", 0.25, 0.25, 0], ["P", "8j", 0.0761, 0.2212, 0.1683], ["P", "8j", 0.1874, 0.3804, 0.4696], ["O", "4g", 0, 0.2839, 0], ["O", "4i", 0.3454, 0, 0.6033], ["O", "8j", 0.0518, 0.1226, 0.2901], ["O", "8j", 0.1064, 0.3141, 0.3805], ["O", "8j", 0.1375, 0.2089, 0.9955], ["O", "8j", 0.2123, 0.3735, 0.7596], ["O", "8j", 0.2494, 0.351, 0.3135]], "relaxed_in": "r²SCAN+U (U = 1 eV on V)", "before_relaxation": {"source": "a guess, made by putting other elements into another crystal's structure, and relaxing or resizing it with learned potentials", "space_group": "C2/m", "cell": {"a": 17.055, "b": 12.426, "c": 5.245, "beta": 101.24}, "sites": [["K", "4i", 0.0896, 0, 0.731], ["V", "4e", 0.25, 0.25, 0], ["P", "8j", 0.0765, 0.2234, 0.1668], ["P", "8j", 0.1869, 0.3805, 0.4651], ["O", "4g", 0, 0.283, 0], ["O", "4i", 0.3433, 0, 0.595], ["O", "8j", 0.0535, 0.1266, 0.2938], ["O", "8j", 0.1054, 0.3184, 0.3705], ["O", "8j", 0.1373, 0.2106, 0.9952], ["O", "8j", 0.2121, 0.3689, 0.7527], ["O", "8j", 0.2471, 0.352, 0.3045]]}}, "values": {"formation_energy_eV_per_atom": -2.5, "energy_above_hull_meV_per_atom": 0, "band_gap_eV": 1.78, "gap_is_direct": false, "least_direct_gap_eV": 1.82, "density_g_per_cm3": 2.53, "volume_Å3_per_atom": 14.81, "magnetic_order": "ferromagnetic", "kind_of_order_is_decided_in_this_method": false, "net_moment_μB_per_formula_unit": 2.0, "dimensions_of_bonding": 3, "is_polar": false, "nearest_neighbours_Å": {"P–O": 1.47, "V–O": 1.96, "K–O": 2.74}, "neighbours": {"K": "10 O (6 at 2.74 to 2.94 and 4 at 3.29 to 3.46 Å) [4 more O at 4.11 to 4.17 Å]", "V": "6 O (2 at 1.96, 2 at 2.00 and 2 at 2.06 Å) [VO₆ octahedron]", "P1 and P2": "4 O at 1.47 to 1.61 Å", "O1, O2 and O4": "2 P at 1.58 to 1.61 Å (123 to 135° apart)", "O3": "1 P at 1.47 Å and 3 K (1 at 2.74, 1 at 2.85 and 1 at 3.46 Å)", "O5": "1 P at 1.51 Å, 1 V at 1.96 Å (P–O–V 138°) and 1 K at 2.94 Å", "O6": "1 P at 1.50 Å and 1 V at 2.00 Å (P–O–V 132°)", "O7": "1 P at 1.49 Å, 1 V at 2.06 Å (P–O–V 134°) and 1 K at 3.29 Å"}, "shortest_distances_of_other_pairs_Å": {"K–K": 3.57, "K–P": 3.59}, "lowest_mixture_of_other_formulas": [{"formula": "VP3O9", "space_group": "Cc", "share_of_atoms": 0.722, "formation_energy_eV_per_atom": -2.471, "structure_is_from": "the Materials Project"}, {"formula": "KPO3", "space_group": "P2_1/c", "share_of_atoms": 0.278, "formation_energy_eV_per_atom": -2.539, "structure_is_from": "the Materials Project"}], "energy_above_that_mixture_meV_per_atom": -10}, "notes_on_the_results": {"notes": ["Its formula gives only the ratio of its atoms. Judged by their distances, some form P8O24 groups.", "The lowest orders that were compared lie within 1 meV per magnetic atom of each other, so in this method the crystal would order only below about 10 K, if at all, unless other pairs of spins couple more strongly.", "Through its 6 O, V shares corners with 6 P. Through its 4 O, P1 shares corners with 1 V and 2 P (P–O–P 123 to 135°). Through its 4 O, P2 shares corners with 2 V and 2 P (P–O–P 135°). That count leaves out K.", "The relaxed crystal is itself among the listed phases, one built by analogy with a form of KAlP₄O₁₂.", "The magnetic order is undecided, since the lowest states are too close to rank with confidence.", "The gap depends on the order: in r²SCAN+U and on the same k-points, another state, with opposed spins and no net moment, has a gap that is 0.06 eV wider.", "Occupations of the d shells' natural orbitals, out of 1 for each spin, with U = 1 eV on V: V, majority 0.99 × 2, 0.25, 0.19, 0.14 and minority 0.21, 0.17, 0.10, 0.06 × 2.", "The electrons with a U may settle in several states, and this is the lowest that a search found in this cell.", "The band gap is indirect, from the zone-boundary point k = (0, 0, 0.5) to Γ. Both edges of the gap belong to the majority spin. The least direct gap within one spin lies at the zone-boundary point k = (0, 0, 0.5). Here k is in the reciprocal axes of the conventional cell."]}, "run_times": {"relaxation_and_ground_state": ["The learned potential PET-OMat, first guess at the structure, which DFT may not use (36 atoms): 20 s on 4 vCPUs (AMD EPYC).", "r²SCAN+U single point, 16 runs (spin-polarised): from 11 s (36 atoms, 12 k-points, light settings) to 50 s (36 atoms, 84 k-points) on 16 vCPUs, summing to 5.8 min.", "r²SCAN+U single point, 4 runs (36 atoms, 12 k-points, light settings): from 22 s to 52 s (spin-polarised) on 4 vCPUs (Intel Xeon), summing to 2.3 min.", "r²SCAN+U search for the lowest filling of the orbitals, 2 runs (36 atoms, 9 k-points, spin-polarised, light settings): 43 s to 3.2 min each on 4 vCPUs (Intel Xeon).", "r²SCAN+U relaxation (36 atoms, 24 k-points, spin-polarised, 8 steps): 45 s on 16 vCPUs (Intel Xeon).", "r²SCAN+U single point with band energies, 3 runs (36 atoms, 84 k-points, spin-polarised): from 45 s (bands at 44 k-points) to 86 s (bands at 53 k-points) on 16 vCPUs (Intel Xeon), summing to 3.0 min.", "Together these used 3.0 vCPU-hours."]}}